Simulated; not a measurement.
{"formula": "C13H14N6O2", "space_group": "P-1", "property": "spin–orbit splittings at the band edges", "method": {"name": "r²SCAN with spin–orbit coupling", "program": "dft", "known_error": "In our tests on 11 semiconductors with no atom heavier than tellurium, r²SCAN's split-off energies were typically 5% under the measured ones (in Carrier and Wei, arXiv:cond-mat/0403409), while its gaps are usually too narrow, and its spin splittings have had only one test against measurement (Sakano et al., arXiv:1205.3005)."}, "notes": ["The bands, and so the gap, were made self-consistent with spin–orbit coupling, with no atom moved.", "The crystal has an inversion, which with time reversal keeps every level twofold, so no band's spins are split.", "Coordinates of k are in the reciprocal axes of the conventional cell.", "The remaining notes are on the crystal's structure and ground state.", "In a crystal of molecules, the gap in r²SCAN+rVV10 was typically 35 to 45% narrower than by G₀W₀ in our tests."], "structure": {"cell": {"a": 8.092, "b": 9.233, "c": 9.38, "alpha": 108.51, "beta": 101.31, "gamma": 98.95}, "sites": [["C", "2i", 0.0142, 0.3745, 0.321], ["C", "2i", 0.0473, 0.5078, 0.7348], ["C", "2i", 0.0381, 0.7058, 0.1866], ["C", "2i", 0.0981, 0.7365, 0.6546], ["C", "2i", 0.1344, 0.1741, 0.4554], ["C", "2i", 0.1981, 0.7908, 0.162], ["C", "2i", 0.2163, 0.0898, 0.9786], ["C", "2i", 0.207, 0.3794, 0.3447], ["C", "2i", 0.256, 0.3097, 0.193], ["C", "2i", 0.29, 0.7585, 0.6871], ["C", "2i", 0.3427, 0.1639, 0.9271], ["C", "2i", 0.3822, 0.3946, 0.1505], ["C", "2i", 0.4265, 0.3192, 0.0147], ["H", "2i", -0.0136, 0.784, 0.2718], ["H", "2i", 0.0661, 0.3512, 0.9207], ["H", "2i", 0.1203, 0.929, 0.5777], ["H", "2i", 0.144, -0.0306, 0.9135], ["H", "2i", 0.1699, 0.8915, 0.1332], ["H", "2i", 0.2377, 0.7141, 0.0661], ["H", "2i", 0.2855, 0.4989, 0.4069], ["H", "2i", 0.3055, 0.8334, 0.2671], ["H", "2i", 0.3262, 0.6468, 0.6481], ["H", "2i", 0.3436, 0.8345, 0.6308], ["H", "2i", 0.35, 0.8103, 0.8125], ["H", "2i", 0.3748, 0.1024, 0.8208], ["H", "2i", 0.4464, 0.515, 0.224], ["H", "2i", 0.4727, 0.6198, 0.0202], ["O", "2i", 0.0849, 0.5857, 0.2445], ["O", "2i", 0.1951, 0.4901, 0.7605], ["N", "2i", 0.0379, 0.8427, 0.5954], ["N", "2i", 0.1736, 0.1605, 0.1094], ["N", "2i", 0.2194, 0.0977, 0.5312], ["N", "2i", 0.2479, 0.2857, 0.4405], ["N", "2i", 0.3895, 0.1674, 0.5618], ["N", "2i", 0.409, 0.2789, 0.5075]], "relaxed_in": "r²SCAN+rVV10", "starting_structure": "a measured one from the Crystallography Open Database"}, "values": {"r²SCAN_gap_without_the_coupling_eV": 3.14, "r²SCAN_gap_with_the_coupling_eV": 3.14, "valence_top_at": "Γ", "conduction_bottom_at": "zone-boundary point k = (0.5, 0.5, −0.5)", "valence_spin_splitting_meV": 0, "valence_spin_splitting_coefficient_α_eV_Å": 0, "conduction_spin_splitting_meV": 0, "conduction_spin_splitting_coefficient_α_eV_Å": 0}, "ground_state": {"method": "r²SCAN+rVV10", "program": "dft", "energy_above_hull_meV_per_atom": 248, "magnetic_order": "none"}, "notes_on_the_results": {"notes": ["Without the coupling, neither edge is a threefold level that lies clear of the other bands, so no split-off energy is given.", "The remaining notes are on the crystal's structure and ground state.", "Its volume ends 8% smaller than in the measured structure from which it began. The calculation leaves out thermal and zero-point expansion."]}, "run_times": {"this_property": ["r²SCAN single point, 2 runs (70 atoms): 22 s (18 k-points) and 32 s (80 k-points) on 16 vCPUs (Intel Xeon).", "r²SCAN single point with band energies, 2 runs (70 atoms, 18 k-points): 18 s (bands at 52 k-points) and 27 s (bands at 77 k-points) on 16 vCPUs (Intel Xeon).", "r²SCAN+SOC single point with band energies (70 atoms, 18 k-points, with a search for the band edges over many further k-points): 36 s on 16 vCPUs (Intel Xeon).", "Together these used 36 vCPU-minutes."]}}